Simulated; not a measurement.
{"series": "Ru through monolayer 1H-WSe₂ with no defect, under biaxial tension", "what_changes": "the strain", "about": "These values are gathered from the members' own records, and the series may have further members that aren't given here. A pair of members is compared in the methods that have both. The methods disagree on it if two put it in opposite orders, each by more than any stated margin, and it's otherwise too close to tell if one is within that margin. Signs are counted likewise. A percentage is null where the mean size is within the margin. Agreement between methods doesn't show that they're right.", "quantities": [{"quantity": "the barrier for one neutral atom to pass through, from where it lands on the upper face (0 where it falls into the opening; a low one can hide a deep trap, as it leaves out the energy to get away), in eV", "methods_and_checks": ["Plane-wave PAW DFT in our DFT code, on a neutral, free-standing sheet. r²SCAN+rVV10 (in TaS₂ and NbS₂, rev-vdW-DF2) relaxed the minima and paths, which the learned potential PET-MAD-S 1.6 proposed, and the other functionals are single points at its structures. The barriers are unchecked, as we found no measured one for a metal's passage through a known opening. Against related measurements, mostly on supported sheets or bulk crystals, r²SCAN+rVV10 missed two of our marks. Taking a top under the free atom's energy plus 0.3 eV as passable, it gave 4 of 5 reported outcomes (3 of them inferred with DFT's help), but not the only one that was blocked, Au at bilayer silica. For K on graphene it gave a binding 46% (0.46 eV) stronger, and a height just over 7% lower, than those on graphite, against marks of 25% and 7%. It met our marks on 6 bond lengths in graphene's holes (1.2% off on average; 4 are EXAFS fits of N-doped carbon powders) and on adatoms' sites and magnetism (5 of 6 right, but not Co's site). The search can miss a lower path or minimum. A second one, with other random starts and twice the effort, moved 5 of 58 random cases' barriers by over 0.1 eV: one down by 0.4 eV (53%), and four up by 8 to 14%. Another learned potential led DFT to a barrier over 0.1 eV lower in 2 of 27 (by 4 to 5%), and to such a deeper minimum in 1 of 28 (by 7% of its binding). Cells about twice as large moved 10 barriers by 0.05 eV on average (1.5% of their mean, but 45% of the smallest), and their binding energies by up to 7%, though the cases that depend most on the k-mesh weren't among them. In 4 cases VASP, on the same structures, differed by up to 0.02 eV in the barrier (at most 8%) and up to 0.13 eV in the binding energy (29% of that one)."], "members": [{"member": "0%", "note": "In r²SCAN+rVV10 the cell's moment is 2 μB at the upper landing and 0 at the top, so the barrier assumes that the spin changes freely on the way.", "r²SCAN+rVV10": 1.59, "HSE06+rVV10": 1.77, "rev-vdW-DF2": 1.25, "RPBE": 1.63}, {"member": "2%", "note": "A trap lies on the path, out of which the atom has to climb about 0.9 eV in r²SCAN+rVV10, more than the barrier from above.", "r²SCAN+rVV10": 0.66, "HSE06+rVV10": 0.64, "rev-vdW-DF2": 0.52, "RPBE": 0.96}, {"member": "4%", "note": "A trap lies on the path, out of which the atom has to climb about 1.1 eV in r²SCAN+rVV10, more than the barrier from above.", "HSE06+rVV10": 0.52, "rev-vdW-DF2": 0.26, "RPBE": 0.43}, {"member": "6%", "note": "From above the atom can stop at a height of 2.6 Å, but a way that never rises more than 0.1 eV above that leads on to a minimum that is 1.24 eV lower, in r²SCAN+rVV10 on the coarser k-mesh, if the spin changes freely. So that minimum is taken as the landing. In r²SCAN+rVV10 the cell's moment is 0 μB at the upper landing and 2 at the top, so the barrier assumes that the spin changes freely on the way. The finer k-mesh moved r²SCAN+rVV10's barrier from 0.49 to 0.39 eV, so it probably depends on the cell's size too.", "HSE06+rVV10": 0.16, "rev-vdW-DF2": 0.49, "RPBE": 0.52}]}, {"quantity": "the atom's binding energy in the deepest minimum that was found at the opening with the sheet's atoms in their places, from the free atom (positive where it binds), in eV", "methods_and_checks": ["Plane-wave PAW DFT in our DFT code, on a neutral, free-standing sheet. r²SCAN+rVV10 (in TaS₂ and NbS₂, rev-vdW-DF2) relaxed the minima and paths, which the learned potential PET-MAD-S 1.6 proposed, and the other functionals are single points at its structures. The barriers are unchecked, as we found no measured one for a metal's passage through a known opening. Against related measurements, mostly on supported sheets or bulk crystals, r²SCAN+rVV10 missed two of our marks. Taking a top under the free atom's energy plus 0.3 eV as passable, it gave 4 of 5 reported outcomes (3 of them inferred with DFT's help), but not the only one that was blocked, Au at bilayer silica. For K on graphene it gave a binding 46% (0.46 eV) stronger, and a height just over 7% lower, than those on graphite, against marks of 25% and 7%. It met our marks on 6 bond lengths in graphene's holes (1.2% off on average; 4 are EXAFS fits of N-doped carbon powders) and on adatoms' sites and magnetism (5 of 6 right, but not Co's site). The search can miss a lower path or minimum. A second one, with other random starts and twice the effort, moved 5 of 58 random cases' barriers by over 0.1 eV: one down by 0.4 eV (53%), and four up by 8 to 14%. Another learned potential led DFT to a barrier over 0.1 eV lower in 2 of 27 (by 4 to 5%), and to such a deeper minimum in 1 of 28 (by 7% of its binding). Cells about twice as large moved 10 barriers by 0.05 eV on average (1.5% of their mean, but 45% of the smallest), and their binding energies by up to 7%, though the cases that depend most on the k-mesh weren't among them. In 4 cases VASP, on the same structures, differed by up to 0.02 eV in the barrier (at most 8%) and up to 0.13 eV in the binding energy (29% of that one)."], "members": [{"member": "0%", "r²SCAN+rVV10": 2.18, "HSE06+rVV10": 1.95, "rev-vdW-DF2": 2.51, "RPBE": 1.6}, {"member": "2%", "r²SCAN+rVV10": 2.48, "HSE06+rVV10": 2.04, "rev-vdW-DF2": 3.03, "RPBE": 1.79}, {"member": "4%", "r²SCAN+rVV10": 3.14, "HSE06+rVV10": 2.73, "rev-vdW-DF2": 3.65, "RPBE": 2.39}, {"member": "6%", "note": "The finer k-mesh moved r²SCAN+rVV10's barrier from 0.49 to 0.39 eV, so it probably depends on the cell's size too.", "r²SCAN+rVV10": 3.79, "HSE06+rVV10": 3.42, "rev-vdW-DF2": 4.25, "RPBE": 2.98}], "agreement": {"margin": 0.1, "all methods": {"on_each_member's_sign": {"agree": 4, "disagree": 0}, "on_each_pair's_order": {"agree": 5, "disagree": 0, "too_close_to_tell": 1}}, "HSE06+rVV10 against r²SCAN+rVV10": {"on_each_member's_sign": {"agree": 4, "disagree": 0}, "on_each_pair's_order": {"agree": 5, "disagree": 0, "too_close_to_tell": 1}, "mean_difference": -0.363, "mean_absolute_difference_as_percent_of_the_mean_size": 12.5, "mean_absolute_difference_in_changes_between_members_as_percent_of_their_mean_size": 12.2}, "rev-vdW-DF2 against r²SCAN+rVV10": {"on_each_member's_sign": {"agree": 4, "disagree": 0}, "on_each_pair's_order": {"agree": 6, "disagree": 0}, "mean_difference": 0.462, "mean_absolute_difference_as_percent_of_the_mean_size": 16.0, "mean_absolute_difference_in_changes_between_members_as_percent_of_their_mean_size": 12.9}, "RPBE against r²SCAN+rVV10": {"on_each_member's_sign": {"agree": 4, "disagree": 0}, "on_each_pair's_order": {"agree": 6, "disagree": 0}, "mean_difference": -0.708, "mean_absolute_difference_as_percent_of_the_mean_size": 24.4, "mean_absolute_difference_in_changes_between_members_as_percent_of_their_mean_size": 13.7}}}]}